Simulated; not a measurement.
{"formula": "BiTa2O6F", "space_group": "Imma", "property": "band gap", "method": {"name": "HSE06, without phonons or spin–orbit coupling, but for the values that name the coupling", "program": "dft", "known_error": "In our tests on 25 oxides of early transition metals to which it gave 2 to 4 eV, HSE06 missed the measured gap, mostly an edge of absorption, by 0.4 eV on average, and was usually too wide."}, "notes": ["HSE06's band edges were sought on its k-mesh, at points where the ground state's bands lie at or near their edges, and where its own levels pointed to a narrower gap. So a place that symmetry doesn't fix is usually taken from those bands, and is only rough.", "The change that spin–orbit coupling makes to the gap is from HSE06 made self-consistent with it.", "Coordinates of k are in the reciprocal axes of the conventional cell."], "values": {"band_gap_eV": 3.78, "gap_type": "indirect, but nearly direct", "valence_top_at": "near k = (0, 0.71, 0)", "conduction_bottom_at": "zone-boundary point k = (0, 0, 1)", "least_direct_gap_eV": 3.81, "least_direct_gap_at": "zone-boundary point k = (0, 0, 1)", "band_gap_with_spin_orbit_eV": 3.29, "least_direct_gap_with_spin_orbit_eV": 3.31}, "structure": {"cell": {"a": 7.305, "b": 7.511, "c": 10.423}, "sites": [["Bi", "4a", 0, 0, 0], ["Ta", "4b", 0, 0, 0.5], ["Ta", "4c", 0.25, 0.25, 0.25], ["O", "4e", 0, 0.25, 0.1774], ["O", "4e", 0, 0.25, 0.5526], ["O", "16j", 0.2025, 0.0641, 0.3793], ["F", "4e", 0, 0.25, 0.8848]], "relaxed_in": "r²SCAN", "starting_structure": "a calculated one from the Materials Project"}, "ground_state": {"method": "r²SCAN", "program": "dft", "energy_above_hull_meV_per_atom": 75, "band_gap_eV": 2.83, "band_gap_with_spin_orbit_eV": 2.35, "magnetic_order": "none"}, "notes_on_the_results": {"notes": ["At their nearest, the two edges' k-points lie 0.24 Å⁻¹ apart."]}, "run_times": {"this_property": ["HSE06 single point with band energies, 2 runs (20 atoms): 14 s (16 k-points, bands at 1 k-point) and 42 s (45 k-points, bands at 6 k-points) on 16 vCPUs (AMD EPYC).", "HSE06+SOC single point with band energies (20 atoms, 16 k-points, bands at 1 k-point): 2.6 min on 32 vCPUs (Intel Xeon).", "Together these used 99 vCPU-minutes."]}}